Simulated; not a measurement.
{"formula": "Cu2NiPSe4", "space_group": "P1", "property": "magnetic moments under pressure", "method": {"name": "r²SCAN, from cells of slightly less and more volume with the shape and atoms relaxed, at 0 K", "program": "dft", "known_error": "In our tests of r²SCAN on three strongly magnetic metals, the net moment's fall with pressure was within 12% of the measured one in two of them, but three times too small in YFe₂, and in 29 crystals whose d ln m/d ln V was 1 or more, another meta-GGA found no magnetic order in half, and typically differed by a factor of two in the rest."}, "notes": ["The remaining notes are on the crystal's structure and ground state.", "r²SCAN can give a metal moments that are too large, or that the real one lacks, and can choose the wrong order."], "caution": "The crystal's structure or ground state is in some doubt; see the notes after the results.", "values": {"log_moment_slope_with_log_volume": 1.23, "hydrostatic_bulk_modulus_GPa": 68.9}, "structure": {"cell": {"a": 5.399, "b": 5.515, "c": 6.553, "alpha": 113.6, "beta": 112.3, "gamma": 91.37}, "sites": [["Cu", "1a", 0, 0, 0], ["Cu", "1a", 0.2673, 0.7382, 0.4962], ["Ni", "1a", 0.7788, 0.2518, 0.4902], ["P", "1a", 0.5119, 0.4909, 0.9921], ["Se", "1a", 0.1384, 0.6132, 0.7545], ["Se", "1a", 0.397, 0.366, 0.2422], ["Se", "1a", 0.6342, 0.1256, 0.7359], ["Se", "1a", 0.8777, 0.8563, 0.255]], "relaxed_in": "r²SCAN", "starting_structure": "a calculated one from the Alexandria database"}, "ground_state": {"method": "r²SCAN", "program": "dft", "energy_above_hull_meV_per_atom": 107, "magnetic_order": "antiferromagnetic"}, "notes_on_the_results": {"notes": ["With 2% less and more volume (steps of 0.02 in ln V), and the shape and atoms relaxed, in the same magnetic order, the pressure changes by +1.44 and −1.31 GPa, which is a bulk modulus of 68.9 GPa. Each 1% of volume changes a by 0.32%, b by 0.33% and c by 0.36%, and the angles too.", "The integral of the spin density's size, which is 0.14 μB per atom, changes by −2.58% when squeezed and by +2.33% when stretched, so d ln m/d ln V is 1.23.", "The remaining notes are on the crystal's structure and ground state.", "The crystal's relaxation began in space group I-4 with 8 atoms in the primitive cell, and didn't keep that symmetry.", "Against the structure on which the magnetic orders were first compared, the lowest one's relaxation strains the crystal by up to 2.4% and shifts atoms by up to 0.12 Å.", "The ground state's bands, in r²SCAN, touch or overlap only slightly, and that functional can close a real gap."]}, "run_times": {"this_property": ["r²SCAN relaxation in a fixed cell, 11 runs (16 atoms, 288 k-points, spin-polarised): from 2.2 min (1 step) to 8.7 min (5 steps) on 16 vCPUs (Intel Xeon), summing to 63 min."]}}